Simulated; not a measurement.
{"formula": "NiTeO2", "space_group": "P1", "property": "relaxed structure and formation energy", "method": {"name": "r²SCAN+U (U = 2.4 eV on Ni)", "program": "dft", "known_error": "On oxides and halides with a U in our tests, it missed measured formation enthalpies by 0.03 eV per atom and volumes by 1% on average. Its competing phases and elements may have used any of our builds. Put on one zero, their energies agreed within 0.13 meV per atom in nine of ten, but about one magnetic run in fifty ended in another state."}, "notes": ["A learned potential took the relaxation's first steps, and DFT finished it. No distortion of lower symmetry was looked for, except any that an order of spins or orbitals brings, so the crystal may be unstable against one.", "The values with spin–orbit coupling rest on a further run, with no atom moved and the spins started along c. All the others leave it out.", "The hull is built from a list of measured and predicted phases of these elements, in the same method. Most of those were relaxed by a learned potential and then loosely by DFT, which in a few left the potential's cell as it was.", "The energies of the metals with a U, and of O₂, F₂ and Cl₂, each have a shift that is fitted to measured formation enthalpies.", "A label such as Ni1 counts that element's sites, in the structure's order.", "The formation energy is relative to Ni's fitted energy, trigonal Te and O₂'s fitted energy.", "Our list of phases has no other structure of this formula, so none was compared.", "Its gap is called direct or indirect in the zone of the magnetic cell, which is twice as large as the crystal's primitive cell and folds its bands.", "In our tests on oxides of divalent Mn or Ni, the gap in r²SCAN with a U was mostly too narrow, by up to 1.8 eV.", "r²SCAN+U can choose the wrong magnetic order, or give one to a crystal that really has none."], "caution": "Some of these results are doubtful; see the notes after them.", "structure": {"cell": {"a": 4.835, "b": 5.254, "c": 5.589, "alpha": 71.31, "beta": 82.61, "gamma": 83.16}, "sites": [["Ni", "1a", 0, 0, 0], ["Ni", "1a", 0.0991, 0.7383, 0.5515], ["Te", "1a", 0.3073, 0.4176, 0.0974], ["Te", "1a", 0.6526, 0.0532, 0.652], ["O", "1a", 0.0189, 0.6035, 0.2592], ["O", "1a", 0.089, 0.3988, 0.8409], ["O", "1a", 0.1999, 0.0575, 0.2625], ["O", "1a", 0.3121, 0.8461, 0.7969]], "relaxed_in": "r²SCAN+U (U = 2.4 eV on Ni)", "before_relaxation": {"source": "a calculated one from the Alexandria database", "space_group": "P1", "cell": {"a": 4.8, "b": 5.259, "c": 5.717, "alpha": 70.37, "beta": 84.14, "gamma": 81.93}, "sites": [["Ni", "1a", 0, 0, 0], ["Ni", "1a", 0.1005, 0.7303, 0.5451], ["Te", "1a", 0.3121, 0.4106, 0.0947], ["Te", "1a", 0.6487, 0.0551, 0.6489], ["O", "1a", 0.0164, 0.6047, 0.2479], ["O", "1a", 0.0761, 0.3943, 0.8426], ["O", "1a", 0.2078, 0.0447, 0.2587], ["O", "1a", 0.3208, 0.8332, 0.7895]]}}, "values": {"formation_energy_eV_per_atom": -0.859, "energy_above_hull_meV_per_atom": 215, "band_gap_eV": 1.73, "gap_is_direct": false, "least_direct_gap_eV": 1.95, "density_g_per_cm3": 5.45, "volume_Å3_per_atom": 16.61, "magnetic_order": "antiferromagnetic", "kind_of_order_is_decided_in_this_method": true, "net_moment_μB_per_formula_unit": 0.0, "formation_energy_with_spin_orbit_eV_per_atom": -0.852, "band_gap_with_spin_orbit_eV": 1.68, "dimensions_of_bonding": 3, "is_polar": true, "nearest_neighbours_Å": {"Te–O": 1.91, "Ni–O": 1.97}, "neighbours": {"Ni1 and Ni2": "4 O at 1.97 to 2.12 Å and 1 Te at 2.66 to 2.67 Å [distorted NiO₄Te square pyramid; more Te from 3.01 Å]", "Te1": "4 O (1 at 1.91, 2 at 1.92 and 1 at 2.34 Å) [TeO₃ trigonal pyramid]", "Te2": "1 O at 2.02 Å and 2 Ni at 2.66 and 2.67 Å", "O1, O2 and O3": "1 Te at 1.91 to 1.92 Å and 2 Ni at 1.97 to 2.12 Å", "O4": "2 Te at 2.02 and 2.34 Å and 2 Ni at 2.02 and 2.06 Å"}, "shortest_distances_of_other_pairs_Å": {"Ni–Ni": 3.02}, "lowest_mixture_of_other_formulas": [{"formula": "Ni2Te3O8", "space_group": "C2/c", "share_of_atoms": 0.542, "formation_energy_eV_per_atom": -1.225, "structure_is_from": "the Materials Project"}, {"formula": "NiO", "space_group": "Fm-3m", "share_of_atoms": 0.333, "formation_energy_eV_per_atom": -1.234, "structure_is_from": "the Materials Project"}, {"formula": "Te", "share_of_atoms": 0.125}], "energy_above_that_mixture_meV_per_atom": 215}, "notes_on_the_results": {"notes": ["One compound that might be among its lowest competing phases, Ni₂₃Te₄₂ (from the Materials Project, space group P-1, with 65 atoms in its primitive cell), went uncalculated, so the energy above the hull may be too low.", "Through its 4 O, Ni1 shares edges with 1 Ni and 2 Te, and corners with 2 Ni (Ni–O–Ni 103 to 151°) and 1 Te. Through its 4 O, Ni2 shares edges with 1 Ni and 1 Te, and corners with 2 Ni (Ni–O–Ni 103 to 151°) and 3 Te. Through its 4 O, Te1 shares edges with 3 Ni, and corners with 2 Ni and 1 Te (Te–O–Te 126°). Through its 1 O, Te2 shares corners with 2 Ni and 1 Te (Te–O–Te 126°).", "Occupations of the d shells' natural orbitals, out of 1 for each spin, with U = 2.4 eV on Ni: Ni1, majority 1.00 × 2, 0.99 × 3 and minority 1.00, 0.99 × 2, 0.21, 0.13; Ni2, majority 1.00 × 2, 0.99 × 3 and minority 1.00, 0.99 × 2, 0.20, 0.15.", "The electrons with a U may settle in several states, and this is the lowest that a search found in this cell."]}, "run_times": {"relaxation_and_ground_state": ["The learned potential PET-OMat, first guess at the structure, which DFT may not use (8 atoms): 9 s on 4 vCPUs (Intel Xeon).", "r²SCAN+U single point, 28 runs: from 8 s (8 atoms, 48 k-points, light settings) to 59 s (16 atoms, 24 k-points, spin-polarised, light settings) on 4 vCPUs (AMD EPYC), summing to 8.9 min.", "r²SCAN+U single point, 2 runs (spin-polarised): 24 s (8 atoms, 315 k-points) and 39 s (16 atoms, 168 k-points) on 16 vCPUs (AMD EPYC).", "r²SCAN+U search for the lowest filling of the orbitals, 2 runs (spin-polarised, light settings): 32 s (16 atoms, 12 k-points) and 38 s (8 atoms, 3×3×3 k-mesh) on 4 vCPUs (AMD EPYC).", "r²SCAN+U relaxation, 3 runs (spin-polarised): from 20 s (8 atoms, 80 k-points, 7 steps) to 26 s (16 atoms, 40 k-points, 8 steps) on 16 vCPUs (AMD EPYC), summing to 67 s.", "r²SCAN+U single point with band energies, 4 runs (16 atoms, spin-polarised): from 12 s (24 k-points, bands at 14 k-points) to 90 s (168 k-points, bands at 159 k-points) on 16 vCPUs (AMD EPYC), summing to 3.4 min.", "r²SCAN+U+SOC single point with band energies (16 atoms, 24 k-points, bands at 14 k-points): 41 s on 16 vCPUs (AMD EPYC).", "Together these used 2.3 vCPU-hours."]}}